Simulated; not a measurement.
{"formula": "La5Cu2Ag5", "space_group": "C2/m", "property": "plasma frequency and Fermi velocity", "method": {"name": "r²SCAN", "program": "The DFT code and BoltzTraP2 26.3.1", "known_error": "In our tests on 28 metals, its plasma frequencies missed the measured ones by 13% in the median and were mostly too high, most of all in the magnets Fe and FeSn, at 1.7 and 2.6 times the measured."}, "notes": ["BoltzTraP2 interpolated the bands from 1440 irreducible k-points. The sums over the Fermi surface are at 300 K, without spin–orbit coupling. The plasma frequency is Drude's, unscreened. All electrons are taken to have one mean free path λ, which isn't calculated. Correlations that make electrons heavier are left out."], "values": {"plasma_frequency_eV": 2.69, "rms_fermi_velocity_1e5_m_per_s": 3.07, "resistivity_times_mean_free_path_1e-16_ohm_m2": 22.6, "lowest_plasma_frequency_eV": 2.19, "highest_plasma_frequency_eV": 3.34, "resistivity_times_mean_free_path_along_best_axis_1e-16_ohm_m2": 16.0, "resistivity_times_mean_free_path_along_worst_axis_1e-16_ohm_m2": 31.1}, "structure": {"cell": {"a": 16.559, "b": 4.283, "c": 11.866, "beta": 132.59}, "sites": [["La", "2a", 0, 0, 0], ["La", "4i", 0.1022, 0, 0.4057], ["La", "4i", 0.199, 0, 0.8144], ["Cu", "4i", 0.3577, 0, 0.7412], ["Ag", "2d", 0, 0.5, 0.5], ["Ag", "4i", 0.26, 0, 0.3331], ["Ag", "4i", 0.4349, 0, 0.1497]], "relaxed_in": "r²SCAN", "starting_structure": "a calculated one from the Alexandria database"}, "ground_state": {"method": "r²SCAN", "program": "dft", "energy_above_hull_meV_per_atom": 38, "magnetic_order": "none"}, "notes_on_the_results": {"notes": ["The plasma frequency is 3.34 eV along b, 2.40 along c and 2.19 normal to the bc plane, with a root mean square of 2.69. On their own k-mesh, these sums have 0.76 states per eV and atom at the Fermi level.", "The resistivity times λ is 16.0 × 10⁻¹⁶ Ω m² along b, 26.4 at 18° from c and 31.1 at 18° from the normal to the bc plane, with a harmonic mean of 22.6."]}, "run_times": {"this_property": ["r²SCAN single point with band energies, 8 runs (12 atoms, 160 k-points): from 21 s (bands at 88 k-points) to 55 s (bands at 720 k-points) on 16 vCPUs, summing to 4.5 min.", "BoltzTraP2, band interpolation and Boltzmann transport, 4 runs (12 atoms, 9 bands): from 3 s (88 irreducible k-points) to 9 s (1,440 irreducible k-points) on 4 vCPUs (Intel Xeon), summing to 19 s.", "Together these used 74 vCPU-minutes."]}}